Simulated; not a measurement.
{"formula": "AgBS2", "space_group": "C2/c", "property": "electronic permittivity and Born charges", "method": {"name": "HSE06 perturbation theory, with the ions held, on the structure from r²SCAN+rVV10", "program": "dft", "known_error": "In our tests of HSE06 on 19 crystals without moments, the electronic permittivity was typically 2% from the measured one, and at worst 35% too low."}, "notes": ["The indices and the reflectance, at normal incidence, hold well below the gap and above the vibrations, and the polarisability is by Clausius and Mossotti's relation. A single permittivity is a mean over directions, and the single index and the reflectance follow from the mean electronic permittivity. The principal indices are listed lowest first, and the birefringence is their spread.", "Tensors have x along a and y in the plane of a and b, and a Born tensor is that of the atom at its site's listed position, with a row for each direction of the field.", "The structure's stability wasn't tested in HSE06.", "The remaining notes are on the crystal's structure and ground state.", "r²SCAN+rVV10 puts Cu's and Ag's filled d levels too high, so such a compound's gap is typically 0.6 to 1.1 eV too narrow, and can close."], "caution": "The crystal's structure or ground state is in some doubt; see the notes after the results.", "structure": {"cell": {"a": 7.74, "b": 8.542, "c": 5.174, "beta": 120.53}, "sites": [["Ag", "4e", 0, 0.086, 0.25], ["B", "4e", 0, 0.4944, 0.25], ["S", "8f", 0.1495, 0.3806, 0.6196]], "relaxed_in": "r²SCAN+rVV10", "starting_structure": "a calculated one from the Alexandria database"}, "values": {"electronic_permittivity": 5.5, "refractive_index": 2.35, "principal_refractive_indices": [2.22, 2.356, 2.454], "birefringence": 0.234, "reflectance_below_the_gap": 0.162, "electronic_polarisability_Å3_per_formula_unit": 10.6, "electronic_permittivity_tensor": [[6.01, 0, 0.07], [0, 4.93, 0], [0.07, 0, 5.56]], "born_charges_e": [{"site": "Ag", "mean": 1.11, "tensor": [[0.92, 0, 0.11], [0, 1.22, 0], [0.36, 0, 1.2]]}, {"site": "B", "mean": 1.49, "tensor": [[1.56, 0, -0.7], [0, 0.77, 0], [-0.89, 0, 2.15]]}, {"site": "S", "mean": -1.3, "tensor": [[-1.24, 0.5, 0.3], [0.23, -0.99, -0.02], [0.26, -0.05, -1.68]]}]}, "ground_state": {"method": "r²SCAN+rVV10", "program": "dft", "energy_above_hull_meV_per_atom": 58, "magnetic_order": "none"}, "notes_on_the_results": {"notes": ["The remaining notes are on the crystal's structure and ground state.", "The crystal's relaxation moved far from the starting structure.", "The crystal's strongest bonds, judged by their lengths, formed layers before its relaxation, and now form a three-dimensional network.", "The crystal lies 58 meV per atom above another structure of this formula, one from our own calculations in space group Ima2."]}, "run_times": {"this_property": ["HSE06 single point (8 atoms, 36 k-points): 9 s on 16 vCPUs (AMD EPYC).", "HSE06 DFPT permittivity and Born charges with their ground state (8 atoms, 36 k-points, further k-points of its own for the field's response): 40 s on 16 vCPUs (AMD EPYC).", "Together these used 13 vCPU-minutes."]}}